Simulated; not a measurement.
{"formula": "AgAu4Ge", "space_group": "Amm2", "property": "Bader charges", "method": {"name": "r²SCAN, with Bader's analysis of the density", "program": "our DFT code", "known_error": "In our tests on over 100 crystals, our DFT code's and VASP's mean charges of an element differed by 0.01 e in the median, and by about 0.3 e at most, in perchlorates, where our DFT code's match a calculation with all the electrons."}, "notes": ["Sites are numbered by element in the order of the structure's list, and are given only where an element's atoms differ by 0.05 e or more.", "A Bader charge is not an oxidation state: in a salt it's usually smaller, and in an alloy it also counts how the atoms share the space.", "Our own script averages the atoms' charges, and gives any maximum of the density on a bond between two like atoms of a non-metal or metalloid to those atoms.", "Electrons between the atoms, as in an electride, count as an atom's unless the density has a maximum there.", "The values leave out spin–orbit coupling."], "values": {"mean_charges_e": {"Ag": 0.26, "Au": -0.17, "Ge": 0.41}, "charges_of_unlike_sites_e": {"Au1": -0.22, "Au2": -0.13, "Au3": -0.12, "Au4": -0.2}, "mean_basin_volumes_Å3": {"Ag": 15.6, "Au": 18.7, "Ge": 15.5}}, "structure": {"cell": {"a": 4.831, "b": 2.886, "c": 15.179}, "sites": [["Ag", "2a", 0, 0, 0], ["Au", "2a", 0, 0, 0.333], ["Au", "2a", 0, 0, 0.6658], ["Au", "2b", 0.5, 0, 0.1098], ["Au", "2b", 0.5, 0, 0.4428], ["Ge", "2b", 0.5, 0, 0.7794]], "relaxed_in": "r²SCAN", "starting_structure": "a calculated one from the Alexandria database"}, "ground_state": {"method": "r²SCAN", "program": "our DFT code", "energy_above_hull_meV_per_atom": 103, "magnetic_order": "none"}, "run_times": {"this_property": ["Our DFT code, r²SCAN single point with Bader charges (6 atoms, 800 k-points): 48 s on 4 vCPUs (AMD EPYC)."]}}